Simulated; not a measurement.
{"film": "amorphous In–Ga–Zn oxide (In:Ga:Zn = 3:2:1)", "defect": "one added F", "method": "Plane-wave PAW DFT in our DFT code, at the one k-point (¼, ¼, ¼) and at the film's own fixed lattice. r²SCAN found the structures, with the middle of a smooth cutoff at 330 eV in the searches and then at 540 eV. HSE06, DD-PBE0 and HISS are single points at those structures, at 510 eV. DD-PBE0 has 1/ε∞ = 0.267 of exact exchange, by the film's calculated ε∞, and HISS is a double range-separated hybrid. An even number of electrons was relaxed without spin, and then tested for a lower magnetic state in r²SCAN, but not in the hybrids. \"HSE06, relaxed\" is no single point, but has each structure converged again in HSE06. At each charge DFT relaxed starting structures about the site. Where a first round of those gave a form of the wanted sort, with an even number of electrons, a learned potential proposed more. The lowest form of that sort was taken, which needn't be the lowest in the cell. Where hops were searched, it then settled, step by step, into any lower minimum that it reaches with its charge kept, either over less than 0.2 eV or, if that minimum is no hop away, by a way no higher than its lowest hop. The film wasn't annealed about it. Only the ion F⁻ was searched, between the film's atoms or in the place of an O that it pushes out. The first starts lay within about 3.5 Å of the chosen O, and were followed wherever they relaxed to. A formation energy has the Fermi level at the same method's conduction edge, counts F from ½F₂ at rest, and has Kumagai and Oba's correction for a charge's images. A site that has no such form, as one that traps nothing, has no value. Two sites that lead to one form count once. Each quantity is over the sites that have it in all the methods shown, if there are at least four, and a method that lacks over a fifth of its sites isn't shown. Any groups are by the metals about the defect's anion, or for a level or a filling about the O that was taken out.", "film's_making": "The film is modelled by 8 cubic, periodic and stoichiometric cells of 174 atoms, with no surface and no hydrogen of their own. A learned potential cooled each from a melt, at 10 K/ps from 1,900 to 700 K, at no pressure. r²SCAN relaxed the cells to zero pressure, though a cube keeps a shear stress of about 1 GPa, and aged them: it put a vacancy (neutral, and +2) or a proton at each O, or a hydride beside each metal atom, relaxed, undid that and relaxed again, and kept any form that was over 0.04 eV lower with no O–O or metal–metal bond. A wider search can still find lower ones. A sputtered or ALD film isn't made so, and its structure may differ.", "known_errors": {"levels": "At 30 sites of ten such defects in three compositions, r²SCAN's search was repeated with up to twice the starts and other random shakes. Of their 55 forms, 51 kept their energy within 0.05 eV. The other four differed by 0.3 to 0.5 eV (20 to 35% of r²SCAN's mean gap), two each way, so a search can miss a lower form. In cells four times as large, relaxed again in r²SCAN at the lower cutoff and with no new search, 55 formation energies moved by 0.13 eV, and 39 levels by 0.12 (root mean squares; both about 9% of that gap). Those of charged added O, of two holes and of two trapped electrons moved by up to 0.5. At the same structures, 16 r²SCAN levels differed in VASP by 0.04 eV, and 47 formation energies by 0.08 (root mean squares; 3 and 6% of that gap)."}, "lab_check": {"levels": "No energy or level of this defect in an amorphous film was compared with a measurement, so those and their trends with composition are unchecked. In crystals, the enthalpies of making ZnF₂ and GaF₃ from their metals' oxides and F₂, with O₂ given off, were compared with measured ones, at 298 K and with r²SCAN's harmonic modes. HSE06's were 2.5% off (0.05 eV for each F; a root mean square), within our bar of 0.2 eV, r²SCAN's and DD-PBE0's 3%, and HISS's 6%. HSE06's gap of amorphous InGaZnO₄ is 21% under measured ones, and DD-PBE0's and HISS's are 8 to 9% over."}, "density_g/cm³": 6.15, "sites": "16 in 8 cells, each an O that was chosen at random, apart from its cell's others", "of_which_had_their_hops_searched,_and_so_could_settle_lower": 16, "mean_gap_eV": {"r²SCAN": 1.33, "HSE06": 2.41, "DD-PBE0": 3.27, "HISS": 3.34, "HSE06, relaxed": 2.49}, "the formation energy at charge −1, in eV": {"sites": 15, "mean": {"r²SCAN": -3.02, "HSE06": -2.98, "DD-PBE0": -3.39, "HISS": -3.68, "HSE06, relaxed": -3.02}, "standard_deviation": {"r²SCAN": 0.27, "HSE06": 0.29, "DD-PBE0": 0.29, "HISS": 0.33, "HSE06, relaxed": 0.29}, "least": {"r²SCAN": -3.52, "HSE06": -3.43, "DD-PBE0": -3.83, "HISS": -4.07, "HSE06, relaxed": -3.47}, "most": {"r²SCAN": -2.53, "HSE06": -2.45, "DD-PBE0": -2.84, "HISS": -3.01, "HSE06, relaxed": -2.48}, "HSE06's_mean_by_the_metals": {"In2": "-3.14 at 3 sites", "In2Ga": "-2.78 at 3 sites"}}}